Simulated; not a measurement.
{"formula": "Ag2Po", "space_group": "P2_1/c", "property": "relaxed structure and formation energy", "method": {"name": "r²SCAN", "program": "our DFT code", "known_error": "On compounds other than oxides and halides in our tests, it missed measured formation enthalpies by 0.06 eV per atom and volumes by 1.6% on average."}, "notes": ["A learned potential took the relaxation's first steps, and DFT finished it. No distortion of lower symmetry was looked for, except any that an order of spins or orbitals brings, so the crystal may be unstable against one.", "The values with spin–orbit coupling rest on a further run, with no atom moved. All the others leave it out. In our tests on six compounds, our DFT code and VASP differed by 0.01 eV per atom on average in the coupling's effect on the formation energy.", "The hull is built from a list of measured and predicted phases of these elements, in the same method. Most of those were relaxed by a learned potential and then loosely by DFT, which in a few left the potential's cell as it was.", "In our tests the cohesive energies of 22 transition metals missed by 0.4 eV per atom on average, and a compound carries its elements' errors in proportion.", "Without spin–orbit coupling, which lowers free atoms of Tl, Pb, Bi and Po, the cohesive energy is too high.", "The density takes Po's mass number as 209.", "A label such as Ag1 counts that element's sites, in the structure's order.", "Nearly all the compounds of Po from which the hull is built are copies of like elements' compounds, so a missing competing phase is likelier than usual.", "Polonium has no stable isotope, so this crystal is radioactive."], "caution": "Some of these results are doubtful; see the notes after them.", "structure": {"cell": {"a": 8.337, "b": 4.586, "c": 9.367, "beta": 125.27}, "sites": [["Ag", "4e", 0.0323, 0.1108, 0.3737], ["Ag", "4e", 0.3237, 0.6403, 0.4729], ["Po", "4e", 0.2797, 0.143, 0.2396]], "relaxed_in": "r²SCAN", "before_relaxation": {"source": "a guess, made by putting other elements into another crystal's structure, with its cell estimated from like compounds, by learned potentials and a fit to DFT's volumes", "space_group": "P2_1/c", "cell": {"a": 8.375, "b": 4.531, "c": 9.295, "beta": 123.59}, "sites": [["Ag", "4e", 0.0197, 0.1425, 0.369], ["Ag", "4e", 0.324, 0.6612, 0.48], ["Po", "4e", 0.2798, 0.1511, 0.2386]]}}, "values": {"formation_energy_eV_per_atom": -0.004, "energy_above_hull_meV_per_atom": 7, "cohesive_energy_eV_per_atom": 2.64, "band_gap_eV": 0.0, "states_at_fermi_level_per_eV_per_atom": 0.06, "unenhanced_sommerfeld_coefficient_mJ_per_K2_per_mol_of_atoms": 0.14, "density_g_per_cm3": 9.65, "volume_Å3_per_atom": 24.36, "magnetic_order": "none", "formation_energy_with_spin_orbit_eV_per_atom": 0.047, "band_gap_with_spin_orbit_eV": 0.0, "states_at_fermi_level_with_spin_orbit_per_eV_per_atom": 0.04, "dimensions_of_bonding": 3, "is_polar": false, "nearest_neighbours_Å": {"Ag–Ag": 2.87, "Ag–Po": 2.97}, "neighbours": {"Ag1": "6 Ag at 2.87 to 3.17 Å and 4 Po at 2.97 to 3.27 Å", "Ag2": "4 Ag (1 at 2.87, 2 at 2.97 and 1 at 3.17 Å) and 4 Po at 2.98 to 3.05 Å", "Po": "8 Ag at 2.97 to 3.27 Å"}, "lowest_mixture_of_other_formulas": [{"formula": "Ag", "share_of_atoms": 0.667}, {"formula": "Po", "space_group": "P3_221", "share_of_atoms": 0.333, "formation_energy_eV_per_atom": -0.033, "lies_below_the_elements_reference": true, "structure_is_by_analogy": true}], "energy_above_that_mixture_meV_per_atom": 7}, "notes_on_the_results": {"notes": ["The states at the Fermi level are averaged over about 0.1 eV. Its bands overlap so little that this average may be what gives it most of them, so they and the Sommerfeld coefficient are only rough.", "The formation energy is relative to fcc Ag and simple cubic Po.", "Another structure of this formula, one built by analogy with a form of Ag₂S, in space group P42_12, lies 16 meV per atom above the crystal.", "The relaxed crystal is itself among the listed phases, one built by analogy with a form of Ag₂Te.", "No lower state came from starting with parallel spins.", "It has no gap, as the valence and conduction bands overlap, by at least 0.18 eV.", "With spin–orbit coupling it has no gap, as the valence and conduction bands touch. Without it there is none, as they overlap by at least 0.18 eV.", "Its bands, in r²SCAN, touch or overlap only slightly, and that functional can close a real gap."]}, "run_times": {"relaxation_and_ground_state": ["The learned potential PET-MAD, first guess at the structure, which DFT may not use (12 atoms): 16 s on 4 vCPUs (Intel Xeon).", "Our DFT code, r²SCAN single point, 2 runs (12 atoms): 65 s (32 k-points, spin-polarised) and 80 s (120 k-points, light settings) on 4 vCPUs (Intel Xeon).", "Our DFT code, r²SCAN single point, 3 runs (12 atoms): from 39 s (324 k-points) to 52 s (120 k-points, spin-polarised, light settings) on 16 vCPUs (Intel Xeon), summing to 2.2 min.", "Our DFT code, r²SCAN relaxation, 2 runs (12 atoms): 25 s (140 k-points, 2 steps) and 2.8 min (80 k-points, 15 steps) on 16 vCPUs (Intel Xeon).", "Our DFT code, r²SCAN single point with band energies, 3 runs (12 atoms, 144 k-points): from 22 s (bands at 52 k-points) to 87 s (bands at 236 k-points) on 16 vCPUs (Intel Xeon), summing to 2.2 min.", "Our DFT code, r²SCAN single point with density of states (12 atoms, 72 k-points, 576-point k-mesh for the density of states): 21 s on 16 vCPUs (Intel Xeon).", "Our DFT code, r²SCAN+SOC single point with density of states (12 atoms, 72 k-points, 576-point k-mesh for the density of states): 12 min on 16 vCPUs (Intel Xeon).", "Our DFT code, r²SCAN+SOC single point with band energies (12 atoms, 72 k-points, bands at 15 k-points): 2.2 min on 16 vCPUs (Intel Xeon).", "Together these used 6.1 vCPU-hours."]}}